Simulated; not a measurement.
{"formula": "Cu3In", "space_group": "I4/mmm", "property": "electric field gradients and quadrupole couplings", "method": {"name": "r²SCAN", "program": "dft", "known_error": "In our tests on 74 crystals, 83 quadrupole couplings of various elements lay typically 10% from the measured ones, and within 25% four times in five, though small ones can be far off."}, "notes": ["The gradients are for atoms at rest. Vzz is the tensor's principal value of largest size. A coupling is the size of eQVzz/h, for the isotope's tabulated quadrupole moment Q (Stone, IAEA, INDC(NDS)-0833, 2021). A site's number counts its element's sites in the structure's order.", "Spin–orbit coupling is left out, which can move the gradients at and beside In. In our tests it moved some heavy elements' by next to nothing, and Bi's in Bi₂Se₃ by over half."], "caution": "Some of these results are doubtful; see the notes after them.", "values": {"sites": {"Cu1": {"Vzz_1e21_V_per_m2": -1.31, "asymmetry": 0.0, "Vzz_axis": "along c", "isotope": "63Cu", "quadrupole_coupling_size_MHz": 6.95, "highest_NQR_line_MHz": 3.47}, "Cu2": {"Vzz_1e21_V_per_m2": 1.38, "asymmetry": 0.0, "Vzz_axis": "along c", "isotope": "63Cu", "quadrupole_coupling_size_MHz": 7.37, "highest_NQR_line_MHz": 3.68}, "In": {"Vzz_1e21_V_per_m2": null}}}, "structure": {"cell": {"a": 3.875, "c": 7.36}, "sites": [["Cu", "2a", 0, 0, 0], ["Cu", "4d", 0, 0.5, 0.25], ["In", "2b", 0, 0, 0.5]], "relaxed_in": "r²SCAN", "starting_structure": "a guess, made by putting other elements into another crystal's structure, and relaxing or resizing it with learned potentials"}, "ground_state": {"method": "r²SCAN", "program": "dft", "energy_above_hull_meV_per_atom": 44, "magnetic_order": "none"}, "notes_on_the_results": {"notes": ["In 10²¹ V/m², Vzz comes out as +0.3 (asymmetry 0.00) at In. That isn't given as a value, since it changes much with the k-points.", "By Löwdin's projections, Cu1's d orbitals hold 9.78 electrons, and dxy + dx²−y² − (dxz + dyz)/2 − dz² is −0.03, with z along the axis of Vzz; Cu2's d orbitals hold 9.78 electrons, and dxy + dx²−y² − (dxz + dyz)/2 − dz² is +0.01, with z along the axis of Vzz. These counts move charge from anions to cations, so they compare only between sites with like neighbours, and to about 0.03 electron. A positive imbalance makes Vzz more positive, but uneven p orbitals, which aren't counted, often outweigh it.", "The remaining notes are on the crystal's structure and ground state.", "Another structure of this formula, one from the Materials Project in space group P6_3/mmc, lies 23 meV per atom below the crystal."]}, "run_times": {"this_property": ["r²SCAN single point with electric field gradients (4 atoms, 18,000 k-points): 28 s on 16 vCPUs (Intel Xeon).", "r²SCAN single point with electric field gradients (4 atoms, 7,776 k-points): 61 s on 4 vCPUs (Intel Xeon).", "r²SCAN single point (4 atoms, 3,888 k-points): 15 s on 4 vCPUs (AMD EPYC).", "Together these used 13 vCPU-minutes."]}}